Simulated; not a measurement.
{"material": "Pnma SrHfO₃(010) on Fm-3m Ir(100)", "what": "A dielectric film's permittivity, and the inverse capacitance of its ideal interface, calculated in r²SCAN+rVV10", "check_against_measurements": "The interface capacitance from this method failed its check against measurements, so it is only an ideal, abrupt interface's and shouldn't be taken for a real device's. On six measured capacitors it did worse than guessing, being about 60 m²/F too low for two of amorphous Al₂O₃, for which sapphire stood in, and from 7 too low to 9 too high for the others. The permittivities were far better than guessing, but also missed the bars that were set beforehand: the static one through a few crystals with soft modes, and the electronic one narrowly.", "cell": {"method": "Both lattices are from r²SCAN+rVV10 in VASP, and the electrode is strained to fit the film. This is the pair's smallest fit, whose faces needn't be those that would grow. The learned potential PET-MAD, with D3's dispersion, relaxed 32 placings and chose the endings and how the two lie. r²SCAN+rVV10 in our DFT code then relaxed the stack to 0.01 eV/Å, within any symmetry that it nearly had, and with the electrode's last 3 Å held where that potential left it. The DFT runs have no spin. It wasn't searched for unstable modes, and nothing tests whether the two would react.", "film": {"bulk_lattice_lengths_A": [5.779, 8.146, 5.761], "atoms": 70, "thickness_between_outer_atoms_A": 26.7, "plane_at_the_interface_before_relaxing": "2 Hf and 2 O"}, "electrode": {"bulk_lattice_lengths_A": [3.833, 3.833, 3.833], "atoms": 25, "thickness_between_outer_atoms_A": 8.1, "plane_at_the_interface_before_relaxing": "5 Ir", "strain_in_the_plane": "−4.6% and −4.9%"}, "shortest_distance_across": "2.08 Å, from the electrode's Ir to the film's O"}, "definitions": "The permittivity is along the film's normal. For a film of thickness t, 1/C per area is t/(ε ε₀) plus this one interface's inverse capacitance, and a capacitor's other interface adds its own. t counts from where the film would begin if all its atoms had the density of its middle, and each Å by which that plane is moved into the film adds 11.29/ε m²/F. A negative value only means that the film acts thinner than t. The added oxide thickness is the same quantity in Å of SiO₂. The electrode's imperfect screening is included. A small part of that, the Fermi level's rise within its bands, was worked out from its levels outside the program. Here t counts from 1.08 Å above the electrode's highest atom. Our DFT code's own output counts t from the input's dielectric_boundary, midway between the two sides, and lacks that small part, so it prints another value.", "with_relaxed_ions": {"method": "r²SCAN+rVV10, on 5×5 k-points with 0.15 eV of Gaussian smearing. A charged sheet over the film draws in 3×10¹² electrons per cm², and the values come from a straight line through the potential's change in the film. The ions relax in its field, at 0 K, with the film free along its normal and in shear but clamped in its plane. Constant forces cancel those that the first relaxation left.", "program": "Our DFT code (PAW, 500 eV)", "known_error": "The permittivity was a median of 4% from measurements at room temperature, on 39 crystals, but four of the five measured above 30 came out 18 to 110% too high. The inverse capacitance failed its check, and in trials on about 40 stacks a thicker film, a tighter relaxation or an electrode's finer k-mesh moved it by up to 0.8 m²/F, but for one that then fell into another structure.", "errors_from_the_lines_bend_and_any_leak_alone": {"permittivity": 0.2, "inverse_capacitance_m2_per_F": 0.05}, "static_permittivity": 28.6, "inverse_interface_capacitance_m2_per_F": 0.5, "added_oxide_thickness_A": 0.2}, "with_frozen_ions": {"method": "r²SCAN+rVV10, on 5×5 k-points with 0.15 eV of Gaussian smearing. A charged sheet over the film draws in 3×10¹² electrons per cm², and the values come from a straight line through the potential's change in the film. The ions are frozen.", "program": "Our DFT code (PAW, 500 eV)", "known_error": "The permittivity was 5% too high on average, against 36 measured crystals. This inverse capacitance wasn't compared with measurements. A k-mesh twice as fine moved it by up to 0.3 m²/F on ten electrodes. VASP repeated it within 0.5 on five of the six stacks that had a value in both codes.", "errors_from_the_lines_bend_and_any_leak_alone": {"permittivity": 0.007, "inverse_capacitance_m2_per_F": 0.07}, "electronic_permittivity": 4.09, "inverse_interface_capacitance_m2_per_F": -1.7, "added_oxide_thickness_A": -0.6}, "bulk_crystal": {"method": "The dielectric response of the film's bulk crystal in r²SCAN+rVV10, along the film's normal, at 0 K and in a fixed cell", "program": "our DFT code", "known_error": "Against measurements, the electronic value was 5% too high on average (41 crystals). The static one was a median of 5% off (43), but up to 60% too high where a mode is soft, and over three times too high in rutile.", "pressure_at_this_lattice_GPa": -0.3, "static_permittivity": 29.0, "electronic_permittivity": 4.09}, "structure": {"about": "As relaxed above. The first 70 atoms are the film's.", "cell_in_the_plane_A": [[5.761, 0.0], [0.0, 5.779]], "symbols": "Sr Sr O O O O Hf Hf O O Sr Sr O O O O Hf Hf O O Sr Sr O O O O Hf Hf O O Sr Sr O O O O Hf Hf O O Sr Sr O O O O Hf Hf O O Sr Sr O O O O Hf Hf O O Sr Sr O O O O Hf Hf O O Ir Ir Ir Ir Ir Ir Ir Ir Ir Ir Ir Ir Ir Ir Ir Ir Ir Ir Ir Ir Ir Ir Ir Ir Ir", "positions_A": "3.09 0.23 42.69; 5.75 3.12 42.69; 3.33 2.76 42.84; 5.51 5.65 42.84; 1.27 1.74 41.06; 1.81 4.63 41.06; 0.11 0.04 40.84; 2.96 2.93 40.84; 4.68 4.10 40.56; 4.16 1.21 40.56; 3.00 5.64 38.74; 5.84 2.75 38.74; 2.60 3.00 38.76; 0.47 0.11 38.76; 4.22 1.27 37.01; 4.62 4.16 37.01; 2.98 2.91 36.73; 0.10 0.02 36.73; 1.73 4.55 36.44; 1.34 1.66 36.44; 2.95 0.17 34.69; 0.13 3.06 34.69; 3.38 2.82 34.69; 5.46 5.71 34.69; 1.35 1.66 32.95; 1.73 4.55 32.95; 0.10 0.02 32.65; 2.98 2.91 32.65; 4.61 4.16 32.36; 4.23 1.27 32.36; 3.01 5.65 30.62; 5.83 2.76 30.62; 2.57 3.00 30.62; 0.50 0.11 30.62; 4.23 1.28 28.89; 4.61 4.17 28.88; 2.98 2.91 28.59; 0.10 0.02 28.58; 1.73 4.55 28.28; 1.35 1.66 28.28; 2.94 0.18 26.55; 0.13 3.07 26.55; 3.38 2.83 26.55; 5.45 5.72 26.55; 1.35 1.66 24.81; 1.72 4.55 24.81; 0.09 0.03 24.51; 2.98 2.92 24.52; 4.60 4.17 24.22; 4.23 1.28 24.22; 3.00 5.66 22.48; 5.82 2.77 22.48; 2.57 3.00 22.48; 0.49 0.11 22.48; 4.24 1.30 20.76; 4.59 4.19 20.75; 2.97 2.92 20.46; 5.85 0.03 20.44; 1.70 4.53 20.16; 1.36 1.65 20.16; 2.93 0.18 18.43; 0.11 3.09 18.44; 3.43 2.82 18.41; 5.41 5.73 18.40; 1.37 1.60 16.91; 1.65 4.47 16.91; 0.14 0.05 16.40; 2.87 2.93 16.45; 4.67 4.07 16.13; 4.07 1.10 16.12; 3.80 0.77 6.00; 3.22 4.82 7.93; 3.80 0.78 9.94; 3.25 4.83 11.95; 3.78 0.83 14.07; 4.95 4.24 6.00; 4.37 2.51 7.93; 4.95 4.24 9.93; 4.38 2.50 11.95; 4.93 4.20 14.07; 1.49 5.40 6.00; 0.91 3.66 7.93; 1.49 5.39 9.95; 0.89 3.67 11.93; 1.49 5.39 13.85; 2.65 3.08 6.00; 2.07 1.35 7.93; 2.64 3.09 9.94; 2.07 1.33 11.94; 2.62 3.10 13.76; 0.34 1.93 6.00; 5.52 0.20 7.93; 0.34 1.93 9.93; 5.51 0.19 11.98; 0.37 1.91 13.83"}, "run_times": ["structure search with the learned potential PET-MAD and D3 (95 atoms): 147 s on 16 vCPUs (Intel Xeon).", "r²SCAN+rVV10 relaxation of the stack in our DFT code (95 atoms): 869 s on 16 vCPUs (AMD EPYC).", "r²SCAN+rVV10 gating of the stack with frozen ions in our DFT code (95 atoms): 839 s on 16 vCPUs (AMD EPYC).", "r²SCAN+rVV10 gating of the stack with relaxed ions in our DFT code (95 atoms): 2,715 s on 32 vCPUs (AMD EPYC).", "r²SCAN+rVV10 dielectric response of the bulk crystal in our DFT code (20 atoms): 150 s on 16 vCPUs (AMD EPYC)."]}